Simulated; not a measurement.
{"series": "XPS shifts: perfect cells of amorphous In–Ga–Zn oxides in which Zn is 2/3 of the cations", "what_changes": "how much of the rest is Ga, in place of In, and the rate of cooling where the members' names differ in it", "about": "These values are gathered from the members' own records, and the series may have further members that aren't given here. A pair of members is compared in the methods that have both. The methods disagree on it if two put it in opposite orders, each by more than any stated margin, and it's otherwise too close to tell if one is within that margin. Signs are counted likewise. A percentage is null where the mean size is within the margin. Agreement between methods doesn't show that they're right.", "quantities": [{"quantity": "the standard deviation over a film of the In 3d shift of an atom drawn at random, with the hole, in eV", "methods_and_checks": ["Plane-wave PAW DFT in VASP 6.6.1, with the potentials In_d, Ga_d_GW, Zn, O and H, at 450 eV, in a periodic amorphous cell of about 72 metal atoms, made self-consistent at the one k-point (¼, ¼, ¼). Each run begins with a rough one in PBEsol, which in a charged cell gives a BRMIX warning, as it starts from neutral atoms. Every run is a single point at a structure that r²SCAN relaxed in our DFT code, in a cell that a learned potential had quenched. r²SCAN and LAK are meta-GGAs, and HSE06 is a screened hybrid. A shift is a core electron's binding energy, as XPS sees it, less its element's mean in the perfect cell. An initial-state shift has no hole, and is that of the depth of r²SCAN's 1s level, for the metals too. A shift with the hole comes from the cost in total energy of taking an electron from one atom's O 1s, In 3d, Ga 2p or Zn 2p shell and out of the cell, while the valence electrons relax, without spin, and the atoms and the other core electrons are held. That cost less the 1s level's depth is set against its mean over eight O, or two atoms of that metal, drawn at random from the perfect cell, and the difference is added to the initial-state shift. So a cell's drawn atoms of one element have the same mean shift in every method, and the methods' agreement on the metals is partly by construction. The crystals were relaxed in r²SCAN in VASP, and then run likewise. In, Ga and Zn count as bonded to O within 2.65, 2.35 and 2.5 Å, and to H within 2.45, 2.2 and 2.25, and H to O within 1.3. An initial-state shift can have the wrong sign beside a defect: in our first 450 or so defects, r²SCAN's hole added 0.4 to 1.0 eV at a hydroxyl, and took 0.3 to 1.0 eV from a metal with trapped electrons, 0.2 ± 0.1 from a hydride's metal and 0.1 ± 0.2 from an O beside a vacancy. Beside a charged defect that was alone, with no free carriers, the shifts would be roughly 0.2 eV higher for each positive charge and lower for each negative one, which can be 100% of them, and that isn't added. The few drawn atoms leave the zero of the shifts with a hole unsure by about 0.04 eV, or 8% of a shift of 0.5 eV. In five defects' cells, a cutoff of 600 eV or four k-points moved r²SCAN's shifts by at most 0.01 eV, or 2% of their mean size. Between gases, such shifts were within about 5% of those of PySCF with all electrons, though each metal had only two or three gases. No larger cell was tried, and no second code has repeated a film. Against hydroxyls' measured O 1s shifts in eight crystalline hydroxides and oxyhydroxides, r²SCAN's were 14% (0.16 eV) off on average, mostly too small, which passes our bar of 25%. LAK's and HSE06's were 12% off. In amorphous InGaZnO₄, ZnGa₂O₄ and ZnAl₂O₄, seven separations of O 1s from a metal's line, less the same in that metal's own oxide, were 92% (0.23 eV) off in r²SCAN, which misses that bar, though the sources themselves scatter by 0.1 to 0.3 eV. The shifts of metal–metal bonds in GaSe and InSe had the right sign and were 33% too small, but are too few for a test. No shift at a vacancy or a hydride was checked. The methods share their atoms, so they can agree on a difference that is only the sample's scatter."], "members": [{"member": "In:Ga:Zn = 1:0:2, cooled at 10 K/ps", "note": "Over 14 values, with a standard error of about 0.05.", "r²SCAN": 0.27, "LAK": 0.27, "HSE06": 0.28}, {"member": "In:Ga:Zn = 1:1:4, cooled at 10 K/ps", "note": "Over 12 values, with a standard error of about 0.04.", "r²SCAN": 0.2, "LAK": 0.22, "HSE06": 0.21}], "agreement": {"margin": 0.07, "all methods": {"on_each_member's_sign": {"agree": 2, "disagree": 0}, "on_each_pair's_order": {"agree": 0, "disagree": 0, "too_close_to_tell": 1}}, "LAK against r²SCAN": {"on_each_member's_sign": {"agree": 2, "disagree": 0}, "on_each_pair's_order": {"agree": 0, "disagree": 0, "too_close_to_tell": 1}, "mean_difference": 0.01, "mean_absolute_difference_as_percent_of_the_mean_size": 4.3, "mean_absolute_difference_in_changes_between_members_as_percent_of_their_mean_size": null}, "HSE06 against r²SCAN": {"on_each_member's_sign": {"agree": 2, "disagree": 0}, "on_each_pair's_order": {"agree": 0, "disagree": 0, "too_close_to_tell": 1}, "mean_difference": 0.01, "mean_absolute_difference_as_percent_of_the_mean_size": 4.3, "mean_absolute_difference_in_changes_between_members_as_percent_of_their_mean_size": null}}}, {"quantity": "the standard deviation over a film of the O 1s shift of an atom drawn at random, with the hole, in eV", "methods_and_checks": ["Plane-wave PAW DFT in VASP 6.6.1, with the potentials In_d, Ga_d_GW, Zn, O and H, at 450 eV, in a periodic amorphous cell of about 72 metal atoms, made self-consistent at the one k-point (¼, ¼, ¼). Each run begins with a rough one in PBEsol, which in a charged cell gives a BRMIX warning, as it starts from neutral atoms. Every run is a single point at a structure that r²SCAN relaxed in our DFT code, in a cell that a learned potential had quenched. r²SCAN and LAK are meta-GGAs, and HSE06 is a screened hybrid. A shift is a core electron's binding energy, as XPS sees it, less its element's mean in the perfect cell. An initial-state shift has no hole, and is that of the depth of r²SCAN's 1s level, for the metals too. A shift with the hole comes from the cost in total energy of taking an electron from one atom's O 1s, In 3d, Ga 2p or Zn 2p shell and out of the cell, while the valence electrons relax, without spin, and the atoms and the other core electrons are held. That cost less the 1s level's depth is set against its mean over eight O, or two atoms of that metal, drawn at random from the perfect cell, and the difference is added to the initial-state shift. So a cell's drawn atoms of one element have the same mean shift in every method, and the methods' agreement on the metals is partly by construction. The crystals were relaxed in r²SCAN in VASP, and then run likewise. In, Ga and Zn count as bonded to O within 2.65, 2.35 and 2.5 Å, and to H within 2.45, 2.2 and 2.25, and H to O within 1.3. An initial-state shift can have the wrong sign beside a defect: in our first 450 or so defects, r²SCAN's hole added 0.4 to 1.0 eV at a hydroxyl, and took 0.3 to 1.0 eV from a metal with trapped electrons, 0.2 ± 0.1 from a hydride's metal and 0.1 ± 0.2 from an O beside a vacancy. Beside a charged defect that was alone, with no free carriers, the shifts would be roughly 0.2 eV higher for each positive charge and lower for each negative one, which can be 100% of them, and that isn't added. The few drawn atoms leave the zero of the shifts with a hole unsure by about 0.04 eV, or 8% of a shift of 0.5 eV. In five defects' cells, a cutoff of 600 eV or four k-points moved r²SCAN's shifts by at most 0.01 eV, or 2% of their mean size. Between gases, such shifts were within about 5% of those of PySCF with all electrons, though each metal had only two or three gases. No larger cell was tried, and no second code has repeated a film. Against hydroxyls' measured O 1s shifts in eight crystalline hydroxides and oxyhydroxides, r²SCAN's were 14% (0.16 eV) off on average, mostly too small, which passes our bar of 25%. LAK's and HSE06's were 12% off. In amorphous InGaZnO₄, ZnGa₂O₄ and ZnAl₂O₄, seven separations of O 1s from a metal's line, less the same in that metal's own oxide, were 92% (0.23 eV) off in r²SCAN, which misses that bar, though the sources themselves scatter by 0.1 to 0.3 eV. The shifts of metal–metal bonds in GaSe and InSe had the right sign and were 33% too small, but are too few for a test. No shift at a vacancy or a hydride was checked. The methods share their atoms, so they can agree on a difference that is only the sample's scatter."], "members": [{"member": "In:Ga:Zn = 1:0:2, cooled at 10 K/ps", "note": "Over 56 values, with a standard error of about 0.03.", "r²SCAN": 0.28, "LAK": 0.28, "HSE06": 0.29}, {"member": "In:Ga:Zn = 1:1:4, cooled at 10 K/ps", "note": "Over 48 values, with a standard error of about 0.03.", "r²SCAN": 0.33, "LAK": 0.34, "HSE06": 0.35}, {"member": "In:Ga:Zn = 0:1:2, cooled at 30 K/ps", "note": "Over 56 values, with a standard error of about 0.04.", "r²SCAN": 0.42, "LAK": 0.42, "HSE06": 0.44}], "agreement": {"margin": 0.06, "all methods": {"on_each_member's_sign": {"agree": 3, "disagree": 0}, "on_each_pair's_order": {"agree": 2, "disagree": 0, "too_close_to_tell": 1}}, "LAK against r²SCAN": {"on_each_member's_sign": {"agree": 3, "disagree": 0}, "on_each_pair's_order": {"agree": 2, "disagree": 0, "too_close_to_tell": 1}, "mean_difference": 0.00333, "mean_absolute_difference_as_percent_of_the_mean_size": 1.0, "mean_absolute_difference_in_changes_between_members_as_percent_of_their_mean_size": 7.1}, "HSE06 against r²SCAN": {"on_each_member's_sign": {"agree": 3, "disagree": 0}, "on_each_pair's_order": {"agree": 2, "disagree": 0, "too_close_to_tell": 1}, "mean_difference": 0.0167, "mean_absolute_difference_as_percent_of_the_mean_size": 4.9, "mean_absolute_difference_in_changes_between_members_as_percent_of_their_mean_size": 7.1}}}, {"quantity": "the standard deviation over a film of the Zn 2p shift of an atom drawn at random, with the hole, in eV", "methods_and_checks": ["Plane-wave PAW DFT in VASP 6.6.1, with the potentials In_d, Ga_d_GW, Zn, O and H, at 450 eV, in a periodic amorphous cell of about 72 metal atoms, made self-consistent at the one k-point (¼, ¼, ¼). Each run begins with a rough one in PBEsol, which in a charged cell gives a BRMIX warning, as it starts from neutral atoms. Every run is a single point at a structure that r²SCAN relaxed in our DFT code, in a cell that a learned potential had quenched. r²SCAN and LAK are meta-GGAs, and HSE06 is a screened hybrid. A shift is a core electron's binding energy, as XPS sees it, less its element's mean in the perfect cell. An initial-state shift has no hole, and is that of the depth of r²SCAN's 1s level, for the metals too. A shift with the hole comes from the cost in total energy of taking an electron from one atom's O 1s, In 3d, Ga 2p or Zn 2p shell and out of the cell, while the valence electrons relax, without spin, and the atoms and the other core electrons are held. That cost less the 1s level's depth is set against its mean over eight O, or two atoms of that metal, drawn at random from the perfect cell, and the difference is added to the initial-state shift. So a cell's drawn atoms of one element have the same mean shift in every method, and the methods' agreement on the metals is partly by construction. The crystals were relaxed in r²SCAN in VASP, and then run likewise. In, Ga and Zn count as bonded to O within 2.65, 2.35 and 2.5 Å, and to H within 2.45, 2.2 and 2.25, and H to O within 1.3. An initial-state shift can have the wrong sign beside a defect: in our first 450 or so defects, r²SCAN's hole added 0.4 to 1.0 eV at a hydroxyl, and took 0.3 to 1.0 eV from a metal with trapped electrons, 0.2 ± 0.1 from a hydride's metal and 0.1 ± 0.2 from an O beside a vacancy. Beside a charged defect that was alone, with no free carriers, the shifts would be roughly 0.2 eV higher for each positive charge and lower for each negative one, which can be 100% of them, and that isn't added. The few drawn atoms leave the zero of the shifts with a hole unsure by about 0.04 eV, or 8% of a shift of 0.5 eV. In five defects' cells, a cutoff of 600 eV or four k-points moved r²SCAN's shifts by at most 0.01 eV, or 2% of their mean size. Between gases, such shifts were within about 5% of those of PySCF with all electrons, though each metal had only two or three gases. No larger cell was tried, and no second code has repeated a film. Against hydroxyls' measured O 1s shifts in eight crystalline hydroxides and oxyhydroxides, r²SCAN's were 14% (0.16 eV) off on average, mostly too small, which passes our bar of 25%. LAK's and HSE06's were 12% off. In amorphous InGaZnO₄, ZnGa₂O₄ and ZnAl₂O₄, seven separations of O 1s from a metal's line, less the same in that metal's own oxide, were 92% (0.23 eV) off in r²SCAN, which misses that bar, though the sources themselves scatter by 0.1 to 0.3 eV. The shifts of metal–metal bonds in GaSe and InSe had the right sign and were 33% too small, but are too few for a test. No shift at a vacancy or a hydride was checked. The methods share their atoms, so they can agree on a difference that is only the sample's scatter."], "members": [{"member": "In:Ga:Zn = 1:0:2, cooled at 10 K/ps", "note": "Over 14 values, with a standard error of about 0.04.", "r²SCAN": 0.22, "LAK": 0.22, "HSE06": 0.23}, {"member": "In:Ga:Zn = 1:1:4, cooled at 10 K/ps", "note": "Over 12 values, with a standard error of about 0.05.", "r²SCAN": 0.25, "LAK": 0.27, "HSE06": 0.26}, {"member": "In:Ga:Zn = 0:1:2, cooled at 30 K/ps", "note": "Over 14 values, with a standard error of about 0.05.", "r²SCAN": 0.28, "LAK": 0.28, "HSE06": 0.29}], "agreement": {"margin": 0.08, "all methods": {"on_each_member's_sign": {"agree": 3, "disagree": 0}, "on_each_pair's_order": {"agree": 0, "disagree": 0, "too_close_to_tell": 3}}, "LAK against r²SCAN": {"on_each_member's_sign": {"agree": 3, "disagree": 0}, "on_each_pair's_order": {"agree": 0, "disagree": 0, "too_close_to_tell": 3}, "mean_difference": 0.00667, "mean_absolute_difference_as_percent_of_the_mean_size": 2.7, "mean_absolute_difference_in_changes_between_members_as_percent_of_their_mean_size": null}, "HSE06 against r²SCAN": {"on_each_member's_sign": {"agree": 3, "disagree": 0}, "on_each_pair's_order": {"agree": 0, "disagree": 0, "too_close_to_tell": 3}, "mean_difference": 0.01, "mean_absolute_difference_as_percent_of_the_mean_size": 4.0, "mean_absolute_difference_in_changes_between_members_as_percent_of_their_mean_size": null}}}, {"quantity": "the mean over a film of the binding energy of O 1s less In 3d's, less the same in crystalline In₂O₃, in eV", "methods_and_checks": ["Plane-wave PAW DFT in VASP 6.6.1, with the potentials In_d, Ga_d_GW, Zn, O and H, at 450 eV, in a periodic amorphous cell of about 72 metal atoms, made self-consistent at the one k-point (¼, ¼, ¼). Each run begins with a rough one in PBEsol, which in a charged cell gives a BRMIX warning, as it starts from neutral atoms. Every run is a single point at a structure that r²SCAN relaxed in our DFT code, in a cell that a learned potential had quenched. r²SCAN and LAK are meta-GGAs, and HSE06 is a screened hybrid. A shift is a core electron's binding energy, as XPS sees it, less its element's mean in the perfect cell. An initial-state shift has no hole, and is that of the depth of r²SCAN's 1s level, for the metals too. A shift with the hole comes from the cost in total energy of taking an electron from one atom's O 1s, In 3d, Ga 2p or Zn 2p shell and out of the cell, while the valence electrons relax, without spin, and the atoms and the other core electrons are held. That cost less the 1s level's depth is set against its mean over eight O, or two atoms of that metal, drawn at random from the perfect cell, and the difference is added to the initial-state shift. So a cell's drawn atoms of one element have the same mean shift in every method, and the methods' agreement on the metals is partly by construction. The crystals were relaxed in r²SCAN in VASP, and then run likewise. In, Ga and Zn count as bonded to O within 2.65, 2.35 and 2.5 Å, and to H within 2.45, 2.2 and 2.25, and H to O within 1.3. An initial-state shift can have the wrong sign beside a defect: in our first 450 or so defects, r²SCAN's hole added 0.4 to 1.0 eV at a hydroxyl, and took 0.3 to 1.0 eV from a metal with trapped electrons, 0.2 ± 0.1 from a hydride's metal and 0.1 ± 0.2 from an O beside a vacancy. Beside a charged defect that was alone, with no free carriers, the shifts would be roughly 0.2 eV higher for each positive charge and lower for each negative one, which can be 100% of them, and that isn't added. The few drawn atoms leave the zero of the shifts with a hole unsure by about 0.04 eV, or 8% of a shift of 0.5 eV. In five defects' cells, a cutoff of 600 eV or four k-points moved r²SCAN's shifts by at most 0.01 eV, or 2% of their mean size. Between gases, such shifts were within about 5% of those of PySCF with all electrons, though each metal had only two or three gases. No larger cell was tried, and no second code has repeated a film. Against hydroxyls' measured O 1s shifts in eight crystalline hydroxides and oxyhydroxides, r²SCAN's were 14% (0.16 eV) off on average, mostly too small, which passes our bar of 25%. LAK's and HSE06's were 12% off. In amorphous InGaZnO₄, ZnGa₂O₄ and ZnAl₂O₄, seven separations of O 1s from a metal's line, less the same in that metal's own oxide, were 92% (0.23 eV) off in r²SCAN, which misses that bar, though the sources themselves scatter by 0.1 to 0.3 eV. The shifts of metal–metal bonds in GaSe and InSe had the right sign and were 33% too small, but are too few for a test. No shift at a vacancy or a hydride was checked. The methods share their atoms, so they can agree on a difference that is only the sample's scatter."], "members": [{"member": "In:Ga:Zn = 1:0:2, cooled at 10 K/ps", "note": "Over 7 values, with a standard error of about 0.02.", "r²SCAN": -0.01, "LAK": -0.04, "HSE06": -0.05}, {"member": "In:Ga:Zn = 1:1:4, cooled at 10 K/ps", "note": "Over 6 values, with a standard error of about 0.02.", "r²SCAN": 0.14, "LAK": 0.12, "HSE06": 0.09}], "agreement": {"margin": 0.03, "all methods": {"on_each_member's_sign": {"agree": 1, "disagree": 0, "too_close_to_tell": 1}, "on_each_pair's_order": {"agree": 1, "disagree": 0}}, "LAK against r²SCAN": {"on_each_member's_sign": {"agree": 1, "disagree": 0, "too_close_to_tell": 1}, "on_each_pair's_order": {"agree": 1, "disagree": 0}, "mean_difference": -0.025, "mean_absolute_difference_as_percent_of_the_mean_size": 33.3, "mean_absolute_difference_in_changes_between_members_as_percent_of_their_mean_size": 6.7}, "HSE06 against r²SCAN": {"on_each_member's_sign": {"agree": 1, "disagree": 0, "too_close_to_tell": 1}, "on_each_pair's_order": {"agree": 1, "disagree": 0}, "mean_difference": -0.045, "mean_absolute_difference_as_percent_of_the_mean_size": 60.0, "mean_absolute_difference_in_changes_between_members_as_percent_of_their_mean_size": 6.7}}}, {"quantity": "the mean over a film of the binding energy of O 1s less Zn 2p's, less the same in crystalline ZnO, in eV", "methods_and_checks": ["Plane-wave PAW DFT in VASP 6.6.1, with the potentials In_d, Ga_d_GW, Zn, O and H, at 450 eV, in a periodic amorphous cell of about 72 metal atoms, made self-consistent at the one k-point (¼, ¼, ¼). Each run begins with a rough one in PBEsol, which in a charged cell gives a BRMIX warning, as it starts from neutral atoms. Every run is a single point at a structure that r²SCAN relaxed in our DFT code, in a cell that a learned potential had quenched. r²SCAN and LAK are meta-GGAs, and HSE06 is a screened hybrid. A shift is a core electron's binding energy, as XPS sees it, less its element's mean in the perfect cell. An initial-state shift has no hole, and is that of the depth of r²SCAN's 1s level, for the metals too. A shift with the hole comes from the cost in total energy of taking an electron from one atom's O 1s, In 3d, Ga 2p or Zn 2p shell and out of the cell, while the valence electrons relax, without spin, and the atoms and the other core electrons are held. That cost less the 1s level's depth is set against its mean over eight O, or two atoms of that metal, drawn at random from the perfect cell, and the difference is added to the initial-state shift. So a cell's drawn atoms of one element have the same mean shift in every method, and the methods' agreement on the metals is partly by construction. The crystals were relaxed in r²SCAN in VASP, and then run likewise. In, Ga and Zn count as bonded to O within 2.65, 2.35 and 2.5 Å, and to H within 2.45, 2.2 and 2.25, and H to O within 1.3. An initial-state shift can have the wrong sign beside a defect: in our first 450 or so defects, r²SCAN's hole added 0.4 to 1.0 eV at a hydroxyl, and took 0.3 to 1.0 eV from a metal with trapped electrons, 0.2 ± 0.1 from a hydride's metal and 0.1 ± 0.2 from an O beside a vacancy. Beside a charged defect that was alone, with no free carriers, the shifts would be roughly 0.2 eV higher for each positive charge and lower for each negative one, which can be 100% of them, and that isn't added. The few drawn atoms leave the zero of the shifts with a hole unsure by about 0.04 eV, or 8% of a shift of 0.5 eV. In five defects' cells, a cutoff of 600 eV or four k-points moved r²SCAN's shifts by at most 0.01 eV, or 2% of their mean size. Between gases, such shifts were within about 5% of those of PySCF with all electrons, though each metal had only two or three gases. No larger cell was tried, and no second code has repeated a film. Against hydroxyls' measured O 1s shifts in eight crystalline hydroxides and oxyhydroxides, r²SCAN's were 14% (0.16 eV) off on average, mostly too small, which passes our bar of 25%. LAK's and HSE06's were 12% off. In amorphous InGaZnO₄, ZnGa₂O₄ and ZnAl₂O₄, seven separations of O 1s from a metal's line, less the same in that metal's own oxide, were 92% (0.23 eV) off in r²SCAN, which misses that bar, though the sources themselves scatter by 0.1 to 0.3 eV. The shifts of metal–metal bonds in GaSe and InSe had the right sign and were 33% too small, but are too few for a test. No shift at a vacancy or a hydride was checked. The methods share their atoms, so they can agree on a difference that is only the sample's scatter."], "members": [{"member": "In:Ga:Zn = 1:0:2, cooled at 10 K/ps", "note": "Over 7 values, with a standard error of about 0.02.", "r²SCAN": -0.51, "LAK": -0.52, "HSE06": -0.48}, {"member": "In:Ga:Zn = 1:1:4, cooled at 10 K/ps", "note": "Over 6 values, with a standard error of about 0.04.", "r²SCAN": -0.28, "LAK": -0.28, "HSE06": -0.26}, {"member": "In:Ga:Zn = 0:1:2, cooled at 30 K/ps", "note": "Over 7 values, with a standard error of about 0.03.", "r²SCAN": -0.23, "LAK": -0.22, "HSE06": -0.22}], "agreement": {"margin": 0.05, "all methods": {"on_each_member's_sign": {"agree": 3, "disagree": 0}, "on_each_pair's_order": {"agree": 2, "disagree": 0, "too_close_to_tell": 1}}, "LAK against r²SCAN": {"on_each_member's_sign": {"agree": 3, "disagree": 0}, "on_each_pair's_order": {"agree": 2, "disagree": 0, "too_close_to_tell": 1}, "mean_difference": 0.0, "mean_absolute_difference_as_percent_of_the_mean_size": 2.0, "mean_absolute_difference_in_changes_between_members_as_percent_of_their_mean_size": 7.1}, "HSE06 against r²SCAN": {"on_each_member's_sign": {"agree": 3, "disagree": 0}, "on_each_pair's_order": {"agree": 2, "disagree": 0, "too_close_to_tell": 1}, "mean_difference": 0.02, "mean_absolute_difference_as_percent_of_the_mean_size": 5.9, "mean_absolute_difference_in_changes_between_members_as_percent_of_their_mean_size": 7.1}}}, {"quantity": "the standard deviation over a film of the Ga 2p shift of an atom drawn at random, with the hole, in eV", "methods_and_checks": ["Plane-wave PAW DFT in VASP 6.6.1, with the potentials In_d, Ga_d_GW, Zn, O and H, at 450 eV, in a periodic amorphous cell of about 72 metal atoms, made self-consistent at the one k-point (¼, ¼, ¼). Each run begins with a rough one in PBEsol, which in a charged cell gives a BRMIX warning, as it starts from neutral atoms. Every run is a single point at a structure that r²SCAN relaxed in our DFT code, in a cell that a learned potential had quenched. r²SCAN and LAK are meta-GGAs, and HSE06 is a screened hybrid. A shift is a core electron's binding energy, as XPS sees it, less its element's mean in the perfect cell. An initial-state shift has no hole, and is that of the depth of r²SCAN's 1s level, for the metals too. A shift with the hole comes from the cost in total energy of taking an electron from one atom's O 1s, In 3d, Ga 2p or Zn 2p shell and out of the cell, while the valence electrons relax, without spin, and the atoms and the other core electrons are held. That cost less the 1s level's depth is set against its mean over eight O, or two atoms of that metal, drawn at random from the perfect cell, and the difference is added to the initial-state shift. So a cell's drawn atoms of one element have the same mean shift in every method, and the methods' agreement on the metals is partly by construction. The crystals were relaxed in r²SCAN in VASP, and then run likewise. In, Ga and Zn count as bonded to O within 2.65, 2.35 and 2.5 Å, and to H within 2.45, 2.2 and 2.25, and H to O within 1.3. An initial-state shift can have the wrong sign beside a defect: in our first 450 or so defects, r²SCAN's hole added 0.4 to 1.0 eV at a hydroxyl, and took 0.3 to 1.0 eV from a metal with trapped electrons, 0.2 ± 0.1 from a hydride's metal and 0.1 ± 0.2 from an O beside a vacancy. Beside a charged defect that was alone, with no free carriers, the shifts would be roughly 0.2 eV higher for each positive charge and lower for each negative one, which can be 100% of them, and that isn't added. The few drawn atoms leave the zero of the shifts with a hole unsure by about 0.04 eV, or 8% of a shift of 0.5 eV. In five defects' cells, a cutoff of 600 eV or four k-points moved r²SCAN's shifts by at most 0.01 eV, or 2% of their mean size. Between gases, such shifts were within about 5% of those of PySCF with all electrons, though each metal had only two or three gases. No larger cell was tried, and no second code has repeated a film. Against hydroxyls' measured O 1s shifts in eight crystalline hydroxides and oxyhydroxides, r²SCAN's were 14% (0.16 eV) off on average, mostly too small, which passes our bar of 25%. LAK's and HSE06's were 12% off. In amorphous InGaZnO₄, ZnGa₂O₄ and ZnAl₂O₄, seven separations of O 1s from a metal's line, less the same in that metal's own oxide, were 92% (0.23 eV) off in r²SCAN, which misses that bar, though the sources themselves scatter by 0.1 to 0.3 eV. The shifts of metal–metal bonds in GaSe and InSe had the right sign and were 33% too small, but are too few for a test. No shift at a vacancy or a hydride was checked. The methods share their atoms, so they can agree on a difference that is only the sample's scatter."], "members": [{"member": "In:Ga:Zn = 1:1:4, cooled at 10 K/ps", "note": "Over 12 values, with a standard error of about 0.05.", "r²SCAN": 0.25, "LAK": 0.26, "HSE06": 0.26}, {"member": "In:Ga:Zn = 0:1:2, cooled at 30 K/ps", "note": "Over 14 values, with a standard error of about 0.06.", "r²SCAN": 0.31, "LAK": 0.32, "HSE06": 0.32}], "agreement": {"margin": 0.08, "all methods": {"on_each_member's_sign": {"agree": 2, "disagree": 0}, "on_each_pair's_order": {"agree": 0, "disagree": 0, "too_close_to_tell": 1}}, "LAK against r²SCAN": {"on_each_member's_sign": {"agree": 2, "disagree": 0}, "on_each_pair's_order": {"agree": 0, "disagree": 0, "too_close_to_tell": 1}, "mean_difference": 0.01, "mean_absolute_difference_as_percent_of_the_mean_size": 3.6, "mean_absolute_difference_in_changes_between_members_as_percent_of_their_mean_size": null}, "HSE06 against r²SCAN": {"on_each_member's_sign": {"agree": 2, "disagree": 0}, "on_each_pair's_order": {"agree": 0, "disagree": 0, "too_close_to_tell": 1}, "mean_difference": 0.01, "mean_absolute_difference_as_percent_of_the_mean_size": 3.6, "mean_absolute_difference_in_changes_between_members_as_percent_of_their_mean_size": null}}}, {"quantity": "the mean over a film of the binding energy of O 1s less Ga 2p's, less the same in crystalline β-Ga₂O₃, in eV", "methods_and_checks": ["Plane-wave PAW DFT in VASP 6.6.1, with the potentials In_d, Ga_d_GW, Zn, O and H, at 450 eV, in a periodic amorphous cell of about 72 metal atoms, made self-consistent at the one k-point (¼, ¼, ¼). Each run begins with a rough one in PBEsol, which in a charged cell gives a BRMIX warning, as it starts from neutral atoms. Every run is a single point at a structure that r²SCAN relaxed in our DFT code, in a cell that a learned potential had quenched. r²SCAN and LAK are meta-GGAs, and HSE06 is a screened hybrid. A shift is a core electron's binding energy, as XPS sees it, less its element's mean in the perfect cell. An initial-state shift has no hole, and is that of the depth of r²SCAN's 1s level, for the metals too. A shift with the hole comes from the cost in total energy of taking an electron from one atom's O 1s, In 3d, Ga 2p or Zn 2p shell and out of the cell, while the valence electrons relax, without spin, and the atoms and the other core electrons are held. That cost less the 1s level's depth is set against its mean over eight O, or two atoms of that metal, drawn at random from the perfect cell, and the difference is added to the initial-state shift. So a cell's drawn atoms of one element have the same mean shift in every method, and the methods' agreement on the metals is partly by construction. The crystals were relaxed in r²SCAN in VASP, and then run likewise. In, Ga and Zn count as bonded to O within 2.65, 2.35 and 2.5 Å, and to H within 2.45, 2.2 and 2.25, and H to O within 1.3. An initial-state shift can have the wrong sign beside a defect: in our first 450 or so defects, r²SCAN's hole added 0.4 to 1.0 eV at a hydroxyl, and took 0.3 to 1.0 eV from a metal with trapped electrons, 0.2 ± 0.1 from a hydride's metal and 0.1 ± 0.2 from an O beside a vacancy. Beside a charged defect that was alone, with no free carriers, the shifts would be roughly 0.2 eV higher for each positive charge and lower for each negative one, which can be 100% of them, and that isn't added. The few drawn atoms leave the zero of the shifts with a hole unsure by about 0.04 eV, or 8% of a shift of 0.5 eV. In five defects' cells, a cutoff of 600 eV or four k-points moved r²SCAN's shifts by at most 0.01 eV, or 2% of their mean size. Between gases, such shifts were within about 5% of those of PySCF with all electrons, though each metal had only two or three gases. No larger cell was tried, and no second code has repeated a film. Against hydroxyls' measured O 1s shifts in eight crystalline hydroxides and oxyhydroxides, r²SCAN's were 14% (0.16 eV) off on average, mostly too small, which passes our bar of 25%. LAK's and HSE06's were 12% off. In amorphous InGaZnO₄, ZnGa₂O₄ and ZnAl₂O₄, seven separations of O 1s from a metal's line, less the same in that metal's own oxide, were 92% (0.23 eV) off in r²SCAN, which misses that bar, though the sources themselves scatter by 0.1 to 0.3 eV. The shifts of metal–metal bonds in GaSe and InSe had the right sign and were 33% too small, but are too few for a test. No shift at a vacancy or a hydride was checked. The methods share their atoms, so they can agree on a difference that is only the sample's scatter."], "members": [{"member": "In:Ga:Zn = 1:1:4, cooled at 10 K/ps", "note": "Over 6 values, with a standard error of about 0.05.", "r²SCAN": -0.22, "LAK": -0.21, "HSE06": -0.24}, {"member": "In:Ga:Zn = 0:1:2, cooled at 30 K/ps", "note": "Over 7 values, with a standard error of about 0.03.", "r²SCAN": -0.12, "LAK": -0.1, "HSE06": -0.13}], "agreement": {"margin": 0.07, "all methods": {"on_each_member's_sign": {"agree": 2, "disagree": 0}, "on_each_pair's_order": {"agree": 1, "disagree": 0}}, "LAK against r²SCAN": {"on_each_member's_sign": {"agree": 2, "disagree": 0}, "on_each_pair's_order": {"agree": 1, "disagree": 0}, "mean_difference": 0.015, "mean_absolute_difference_as_percent_of_the_mean_size": 8.8, "mean_absolute_difference_in_changes_between_members_as_percent_of_their_mean_size": 10.0}, "HSE06 against r²SCAN": {"on_each_member's_sign": {"agree": 2, "disagree": 0}, "on_each_pair's_order": {"agree": 1, "disagree": 0}, "mean_difference": -0.015, "mean_absolute_difference_as_percent_of_the_mean_size": 8.8, "mean_absolute_difference_in_changes_between_members_as_percent_of_their_mean_size": 10.0}}}]}